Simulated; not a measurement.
{"formula": "LaPdCd", "space_group": "P-62m", "property": "Bader charges", "method": {"name": "r²SCAN, with Bader's analysis of the density", "program": "our DFT code", "known_error": "In our tests on over 100 crystals, our DFT code's and VASP's mean charges of an element differed by 0.01 e in the median, and by about 0.3 e at most, in perchlorates, where our DFT code's match a calculation with all the electrons."}, "notes": ["Sites are numbered by element in the order of the structure's list, and are given only where an element's atoms differ by 0.05 e or more.", "A Bader charge is not an oxidation state: in a salt it's usually smaller, and in an alloy it also counts how the atoms share the space.", "Our own script averages the atoms' charges, and gives any maximum of the density on a bond between two like atoms of a non-metal or metalloid to those atoms.", "Electrons between the atoms, as in an electride, count as an atom's unless the density has a maximum there."], "structure": {"cell": {"a": 7.756, "c": 4.131}, "sites": [["La", "3f", 0.4096, 0, 0], ["Pd", "1a", 0, 0, 0], ["Pd", "2d", "1/3", "2/3", 0.5], ["Cd", "3g", 0.7547, 0, 0.5]], "relaxed_in": "r²SCAN", "starting_structure": "a calculated one from the Materials Project"}, "values": {"mean_charges_e": {"La": 1.43, "Pd": -1.19, "Cd": -0.25}, "charges_of_unlike_sites_e": {"Pd1": -0.96, "Pd2": -1.3}, "mean_basin_volumes_Å3": {"La": 23.1, "Pd": 25.2, "Cd": 23.4}}, "ground_state": {"method": "r²SCAN", "program": "our DFT code", "energy_above_hull_meV_per_atom": 0, "magnetic_order": "none"}, "run_times": {"this_property": ["Our DFT code, r²SCAN single point with Bader charges (9 atoms, 588 k-points): 45 s on 4 vCPUs (AMD EPYC)."]}}